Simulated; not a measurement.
{"formula": "Ca2SiSe4", "space_group": "Pnma", "property": "point defect", "of": {"defect": "Si vacancy"}, "method": {"name": "r²SCAN+rVV10 supercell at one k-point, searched from several starting structures in PBEsol, corrected for its size, and set against HSE06's band edges", "program": "VASP 6.6.1, with our DFT code for the band edges and the permittivity, and pydefect 0.10.1 for the correction", "known_error": "This sort of defect wasn't checked systematically, but donors' levels deeper than 0.1 eV were 0.4 eV from measured ones on average, and anion vacancies' 0.6 eV, and localised holes were up to 0.8 eV too deep; formation energies were 0.5 eV off for Schottky and Frenkel pairs, nearly all in halides, and a like calculation of neutral oxygen vacancies was 0.8 eV off."}, "notes": ["Charges from +4 to −4 were calculated, in a supercell of 56 atoms whose images lie 10.7 Å apart. There, at one mean-value k-point, away from Γ, VASP relaxed 58 defect structures with PBEsol, and then, with r²SCAN+rVV10, the best at each charge that the defect held. A relaxation stops, often at its first step in the second functional, once it is predicted to gain under 4 meV more in the first or 8 meV in the second, and that gain is counted. One that runs out of steps may have up to 50 meV left. The size correction (after Kumagai and Oba) uses a static permittivity of 7.8 to 8.6 by axis.", "At a charge of −2 or above, the vacancy's holes can bond the anions around it in many ways. So further starting structures brought those anions together, or moved one towards the empty site. The most promising new structures, if any, were also relaxed in r²SCAN+rVV10, and count where it finds them clearly lower. A still lower one isn't ruled out.", "The remaining notes are on the crystal's structure and ground state.", "The gap in r²SCAN+rVV10 is typically 20 to 30% too narrow, by our tests."], "caution": "Some of these results are doubtful; see the notes after them.", "structure": {"cell": {"a": 14.038, "b": 8.527, "c": 6.521}, "sites": [["Ca", "4a", 0, 0, 0], ["Ca", "4c", 0.2275, 0.25, 0.4767], ["Si", "4c", 0.4074, 0.25, 0.9005], ["Se", "4c", 0.0586, 0.25, 0.7297], ["Se", "4c", 0.4085, 0.25, 0.2464], ["Se", "8d", 0.1702, 0.5399, 0.2606]], "relaxed_in": "r²SCAN+rVV10", "starting_structure": "a calculated one from the Materials Project"}, "values": {"host_band_gap_eV": 3.46, "stable_charges": [2, 1, 0, -2, -3, -4], "further_charges_may_be_stable": true, "transition_levels": [{"charges": "+2/+1", "above_valence_band_eV": 1.07, "below_conduction_band_eV": 2.38}, {"charges": "+1/0", "above_valence_band_eV": 1.18, "below_conduction_band_eV": 2.27}, {"charges": "0/-2", "above_valence_band_eV": 2.04, "below_conduction_band_eV": 1.42}, {"charges": "-2/-3", "above_valence_band_eV": null, "below_conduction_band_eV": null}, {"charges": "-3/-4", "above_valence_band_eV": 2.97, "below_conduction_band_eV": 0.48, "kind": "hole localised at the defect"}], "formation_energy_with_fermi_level_at_valence_band_top_eV": {"+2": 0.56, "+1": 1.63, "0": 2.81, "-2": 6.89, "-3": 9.13, "-4": 12.1}, "formation_energy_with_fermi_level_in_mid_gap_eV": 2.81, "growth_for_these_energies": {"favours_the_defect": "most", "chemical_potentials_from_elements_at_0_K_eV": {"Si": -1.51}, "in_equilibrium_with": ["the phases into which the crystal would decompose, in its place", "elemental Se", "solid SiSe₂ (structure by analogy)"]}, "opposite_growth": {"chemical_potentials_from_elements_at_0_K_eV": {"Si": 0.0}, "in_equilibrium_with": ["the phases into which the crystal would decompose, in its place", "elemental Si"], "adds_to_formation_energy_eV": 1.51}, "unpaired_electrons": {"+2": 0, "+1": 1, "0": 0, "-2": 0, "-3": 1, "-4": 0}, "capture_of_a_carrier": {"charge_before": 1, "captures": "electron", "zero_phonon_line_eV": 2.27, "relaxation_energy_eV": 0.73, "mean_phonon_energy_meV": null, "huang_rhys_factor": null, "classical_barrier_to_nonradiative_capture_eV": null, "emission_peak_if_radiative_eV": 1.54, "emission_width_at_300_K_eV": 0.47}}, "ground_state": {"method": "r²SCAN+rVV10", "program": "our DFT code", "energy_above_hull_meV_per_atom": 8, "magnetic_order": "none"}, "notes_on_the_results": {"notes": ["Aligned by the mean electrostatic potential, HSE06's valence-band top lies 0.34 eV below r²SCAN+rVV10's, and its conduction-band bottom 0.28 eV above r²SCAN+rVV10's, whose gap is 2.84 eV with the supercell's settings. Unless it is said below, a deep level stays put while those edges move, so its depth changes by that edge's shift.", "The level (0/−2) is where those two charges cross, but the charge −1 may be stable between them, since its hole might trap itself in so polar a crystal, and no distortion that would trap it was calculated. The charge of 0 may not be stable at all, since the state at a charge of −1 may lie lower. The level (−2/−3) isn't settled, since if the localised hole comes out too deep, it comes out too near the valence band. The crossing (−2/−4) doesn't depend on that, and lies 2.61 eV above the valence-band top. At the level (−3/−4) the hole is localised on a pair of Se that were 4.19 Å apart. Its energy is taken from the orbital that it empties, in the distorted cell with that orbital filled, since r²SCAN would spread it out, and moves with the valence-band top from r²SCAN to HSE06.", "At a charge of −4, one Se atom nearby moves 1.6 Å away from the site, and then has 4 Ca at 2.75 to 3.35 Å. At a charge of −2, its 4 nearest Se (at first 2.26 to 2.29 Å away) move by up to 0.4 Å outwards and 0.5 Å inwards, and two Se have formed a bond of 2.42 Å. At a charge of 0, one Se atom nearby moves 1.8 Å towards the site, and then has 2 Se at 2.39 Å. At a charge of +1, with one unpaired electron and 87% of the atoms' spin on four Se, one Se atom nearby moves 2.3 Å, into the empty site, and then has 3 Se at 2.45 to 2.50 Å. At a charge of +2, one Se atom nearby moves 2.3 Å, into the empty site, and then has 3 Se at 2.38 Å. At a charge of −3 the defect has the localised hole. It is shared by two Se, which close from 4.19 to 3.40 Å and hold 53% and 29% of its orbital.", "These energies put the crystal 8 meV per atom above its competing phases of other formulas, which is within the functional's error, so it is taken as level with them, which narrows the chemical potentials' range or fixes them.", "At a charge of +1 the defect can capture an electron from the conduction-band bottom, which frees 2.27 eV. The atoms then rearrange, by 28.3 amu^½ Å in mass-weighted distance, and give 0.73 eV to phonons, so the emission peaks at 1.54 eV. Of that relaxation, 0.14 eV is the correction for the cell's size, mostly for the ions' polarisation beyond it. The motion and its forces are only those within the cell. An atom moves by 1.5 Å or more, so that distance is too long if a like site lies nearer. By the forces that set off that motion, the phonons' mean energy is 17 meV, and so the Huang–Rhys factor is 42. That makes the band 0.26 eV wide at half its height in the cold, and 0.47 eV at 300 K. The two states' parabolas cross 0.81 eV up, which is the classical barrier to capture without light. Any error in HSE06's gap passes into these energies. One pair of parabolas doesn't describe so long a move, so the phonons' energy, the Huang–Rhys factor and the barrier can't be trusted. In our tests in GaN, this method's emission peaks were 0.15 to 0.9 eV too low.", "These further numbers aren't settled. A state at a charge of −1 isn't counted, since this method can't put a further, loosely held hole on the same footing as the trapped first one. If it is counted, then by r²SCAN+rVV10's own states, at +4, +3, +2, +1, 0, −1, −2, −3 and −4, without the trapped one, the metastable (−1/−2) lies 1.46 eV below the conduction-band bottom.", "These numbers aren't settled, and are only for information. Counted from the valence-band top, the runs put the level (−2/−3) at 2.24 eV.", "With the Fermi level less than 0.43 eV below the conduction-band bottom its energy is below zero, so it would form until it had pushed the Fermi level back.", "The size correction reaches 3.5 eV, so the energy at a charge of −4 is less sure. The charge +1 is stable by only 0.06 eV, which is within this method's error, so it may not be stable at all. At a charge of +1 and +2 it has in effect become Se on Si's site beside a vacancy of Se. No barrier to that change was calculated, so a plain vacancy may persist, with other levels. Only the nearest neighbours are listed, so longer bonds may be left out. HSE06 often makes so wide a gap too narrow, by a few tenths of an eV or, in the widest, by over 2 eV, so levels may lie further from one edge or both than is given, and one just inside the true gap may be missed. The edges' error also passes into the formation energies of charged states, and of those with a shallow or localised carrier.", "The remaining notes are on the crystal's structure and ground state.", "Learned potentials relaxed some other structures of this formula and put them higher, and DFT didn't calculate them, so one may still be lower."]}, "run_times": {"this_property": ["Our DFT code, r²SCAN single point (28 atoms, 12 k-points): 21 s on 4 vCPUs (AMD EPYC).", "Our DFT code, r²SCAN single point (28 atoms, 48 k-points): 18 s on 16 vCPUs (AMD EPYC).", "Our DFT code, r²SCAN single point with band energies, 3 runs (28 atoms, 12 k-points): from 12 s (bands at 12 k-points) to 42 s (bands at 80 k-points) on 16 vCPUs (AMD EPYC), summing to 78 s.", "Our DFT code, HSE06 single point with band energies (28 atoms, 18 k-points, bands at 3 k-points): 4.7 min on 32 vCPUs (AMD EPYC).", "Our DFT code, r²SCAN single point with band energies (28 atoms, 30 k-points, bands at 4 k-points): 15 s on 16 vCPUs (AMD EPYC).", "Our DFT code, r²SCAN DFPT Γ-point phonons, permittivity and Born charges with their ground state (28 atoms, 24 k-points, further k-points of its own for the field's response): 3.1 min on 16 vCPUs (AMD EPYC).", "pydefect, finite-size charge corrections, 66 runs: 2 to 4 s each on 4 vCPUs, summing to 2.6 min.", "Its runs, timed or not, include those on the perfect crystal, and any on an element, but not those behind its hull of competing phases."]}}